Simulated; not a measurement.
{"formula": "GaSe", "space_group": "P6_3/mmc", "property": "self-trapping of a carrier as a small polaron", "of": {"carrier": "hole"}, "method": {"name": "r²SCAN+rVV10 supercell at one k-point, searched from several distortions in PBEsol, with the carrier's self-interaction avoided by taking its energy from an orbital of the distorted, neutral cell and its forces from a run with a twentieth of it, and corrected for the cell's size", "program": "VASP 6.6.1, with our DFT code for the permittivities, and pydefect 0.10.1 for the correction", "known_error": "In 34 cases in oxides and halides, of which only three were free holes, it agreed with measurement on whether a carrier traps itself."}, "notes": ["A starting distortion around a single atom was calculated for Se and Ga.", "The remaining notes are on the crystal's structure and ground state.", "The gap in r²SCAN+rVV10 is typically 20 to 30% too narrow, by our tests."], "values": {"trapping_energy_eV": 0.0}, "structure": {"cell": {"a": 3.754, "c": 16.115}, "sites": [["Ga", "4f", "1/3", "2/3", 0.1745], ["Se", "4f", "1/3", "2/3", 0.6027]], "relaxed_in": "r²SCAN+rVV10", "starting_structure": "a measured one from the Crystallography Open Database"}, "ground_state": {"method": "r²SCAN+rVV10", "program": "our DFT code", "energy_above_hull_meV_per_atom": 0, "magnetic_order": "none"}, "notes_on_the_results": {"notes": ["The supercell has 56 atoms, and its images lie 9.9 Å apart. In that cell, at one mean-value k-point, away from Γ, VASP relaxed five starting distortions with PBEsol, in which none bound the hole, and then the likeliest that hadn't stayed localised with r²SCAN+rVV10. In r²SCAN+rVV10, at that k-point, the undistorted cell's highest filled orbital is 68% on Se and 32% on Ga, counting only what lies within spheres about the atoms.", "No self-trapped hole was found. Held on and around one Ga (one with 1 Ga and 3 Se neighbours), it costs 0.6 eV more than a free one in PBEsol. From the likeliest other starting structure it spread too far to count as localised in both functionals, even when the forces that it exerts on the atoms were artificially increased. So the trapping energy is given as 0. A large polaron, wider than the cell, isn't ruled out."]}, "run_times": {"this_property": ["Our DFT code, r²SCAN single point, 2 runs (8 atoms): 7 s (72 k-points) and 7 s (300 k-points) on 4 vCPUs (AMD EPYC).", "Our DFT code, r²SCAN single point with band energies, 2 runs (8 atoms, 72 k-points): 6 s (bands at 8 k-points) and 11 s (bands at 56 k-points) on 4 vCPUs (AMD EPYC).", "Our DFT code, r²SCAN DFPT Γ-point phonons, permittivity and Born charges with their ground state (8 atoms, 128 k-points, 432-point k-mesh for the density and further k-points of its own for the field's response): 32 s on 16 vCPUs (AMD EPYC).", "pydefect, finite-size charge corrections: 5 s on 4 vCPUs (AMD EPYC)."]}}